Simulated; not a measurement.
{"series": "interstitial Zn in a stack of amorphous HfO₂ on amorphous In₃GaZn₂O₈, by its depth at interface 2, amorphous In₃GaZn₂O₈ over amorphous HfO₂", "what_changes": "its depth, and with it the local bonds and strain, and the potential of any built-in field, which in a glass is an accident of this small cell", "about": "These values are gathered from the members' own records, and the series may have further members that aren't given here. A pair of members is compared in the methods that have both. The methods disagree on it if two put it in opposite orders, each by more than any stated margin, and it's otherwise too close to tell if one is within that margin. Signs are counted likewise. A percentage is null where the mean size is within the margin. Agreement between methods doesn't show that they're right.", "quantities": [{"quantity": "the formation energy of charge +2, in eV, with atoms exchanged with their elements and the Fermi level at the valence edge of amorphous In₃GaZn₂O₈", "methods_and_checks": ["Plane-wave PAW DFT, with waves that fade out about a cutoff of 510 eV and end at 561, the one k-point (¼, ¼, ¼) and 0.01 eV of Gaussian smearing. The meta-GGA r²SCAN and the screened hybrid HSE06 each relaxed all the atoms, at a fixed lattice. Each cell is a periodic stack of 200 to 350 atoms or so, and a charge's images are corrected for in a model of layered dielectrics. Each charge has the lowest form that a search found near that site with the charge kept at the defect. Where a level lies outside the stack's gap, one of its charges is only metastable, and may lie several eV over a form that gives its carrier to the bands. A layer's band edges are calculated apart, in the same functional on a k-mesh, and lined up by the potential at its inner atoms. They are the bulk material's, and lack a thin layer's confinement, though a monolayer's are those of the lone sheet. A crystal's have r²SCAN's shift from spin–orbit coupling, which nothing else has, and a glass's lie in the tails of its bands. Against 10 measured levels of dangling bonds at Si and SiC under SiO₂, HSE06 was 0.58 eV off on average (28% of the gap). That failed our check, as it did no better between like cases than predicting no change. On Si its +1/0 levels were on average 0.31 eV too low (28%), and its 0/−1 levels 0.13 eV too high (12%). On SiC those of a C adatom over a second-layer C, which may not be the measured centre, were 2.01 eV too high (62%). Against 46 measured levels of main-group defects in bulk crystals, placed in the middle of such stacks' channels, HSE06 gave a value for 43, and was 0.13 eV off on average (7% of the gap). That missed our marks, but beat predicting no change between like cases. Against 24 measured levels of transition metals placed likewise, HSE06 was 0.18 eV off on average (13% of the gap). That passed our check. Against 9 measured levels in insulators, which are less surely assigned, HSE06 gave a value for 7, and was 0.54 eV off on average (8% of the insulator's calculated gap), mostly too low. That missed our marks, but beat predicting no change between like cases. Against 36 measured valence offsets at insulators, HSE06 was 0.73 eV off on average (36% of their size), mostly too low. That missed our marks, but beat predicting no change between like cases. HSE06's isotropic hyperfine couplings were a median of 22% from 9 measured ones. That missed our marks, but beat predicting no change between like cases."], "members": [{"member": "3.9 Å into the amorphous HfO₂ from interface 2, amorphous In₃GaZn₂O₈ over amorphous HfO₂ (started beside O254)", "HSE06": -5.37, "HISS": -6.63, "r²SCAN": -3.74}, {"member": "2.9 Å into the amorphous HfO₂ from interface 2, amorphous In₃GaZn₂O₈ over amorphous HfO₂ (started beside O108)", "HSE06": -5.23, "HISS": -6.46, "r²SCAN": -3.64}, {"member": "0.2 Å into the amorphous HfO₂ from interface 2, amorphous In₃GaZn₂O₈ over amorphous HfO₂ (started beside O62)", "HSE06": -4.39, "HISS": -5.53, "r²SCAN": -2.84}, {"member": "2.7 Å into the amorphous In₃GaZn₂O₈ from interface 2, amorphous In₃GaZn₂O₈ over amorphous HfO₂ (started beside O186)", "note": "In HSE06 these atoms have left their sites in the clean stack, by up to 1.5 Å: in charge +2, Zn44. The energies and levels of such a charge include that rearrangement. In HSE06's charge +2 the added atom has displaced one of the stack's own, which leaves Zn44 as the interstitial. ", "HSE06": -5.03, "HISS": -6.23, "r²SCAN": -3.47}, {"member": "2.7 Å into the amorphous In₃GaZn₂O₈ from interface 2, amorphous In₃GaZn₂O₈ over amorphous HfO₂ (started beside O134)", "HSE06": -4.88, "HISS": -6.07, "r²SCAN": -3.31}, {"member": "7.0 Å into the amorphous In₃GaZn₂O₈ from interface 2, amorphous In₃GaZn₂O₈ over amorphous HfO₂ (started beside O253)", "HSE06": -4.8, "HISS": -5.92, "r²SCAN": -3.19}], "agreement": {"margin": 0.05, "all methods": {"on_each_member's_sign": {"agree": 6, "disagree": 0}, "on_each_pair's_order": {"agree": 15, "disagree": 0}}, "HISS against HSE06": {"on_each_member's_sign": {"agree": 6, "disagree": 0}, "on_each_pair's_order": {"agree": 15, "disagree": 0}, "mean_difference": -1.19, "mean_absolute_difference_as_percent_of_the_mean_size": 24.0, "mean_absolute_difference_in_changes_between_members_as_percent_of_their_mean_size": 15.5}, "r²SCAN against HSE06": {"on_each_member's_sign": {"agree": 6, "disagree": 0}, "on_each_pair's_order": {"agree": 15, "disagree": 0}, "mean_difference": 1.58, "mean_absolute_difference_as_percent_of_the_mean_size": 32.0, "mean_absolute_difference_in_changes_between_members_as_percent_of_their_mean_size": 9.0}}}]}